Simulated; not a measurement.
{"formula": "La2Rh6SnB", "space_group": "R-3m", "property": "Bader charges", "method": {"name": "r²SCAN, with Bader's analysis of the density", "program": "our DFT code", "known_error": "In our tests on over 100 crystals, our DFT code's and VASP's mean charges of an element differed by 0.01 e in the median, and by about 0.3 e at most, in perchlorates, where our DFT code's match a calculation with all the electrons."}, "notes": ["A Bader charge is not an oxidation state: in a salt it's usually smaller, and in an alloy it also counts how the atoms share the space.", "Our own script averages the atoms' charges, and gives any maximum of the density on a bond between two like atoms of a non-metal or metalloid to those atoms.", "Electrons between the atoms, as in an electride, count as an atom's unless the density has a maximum there.", "The values leave out spin–orbit coupling."], "values": {"mean_charges_e": {"La": 1.55, "Rh": -0.57, "Sn": 0.2, "B": 0.1}, "mean_basin_volumes_Å3": {"La": 21.4, "Rh": 19.3, "Sn": 20.5, "B": 6.1}}, "structure": {"cell": {"a": 5.768, "c": 19.259}, "sites": [["La", "6c", 0, 0, 0.266], ["Rh", "18h", 0.1589, 0.8411, 0.1097], ["Sn", "3a", 0, 0, 0], ["B", "3b", 0, 0, 0.5]], "relaxed_in": "r²SCAN", "starting_structure": "a calculated one from the Alexandria database"}, "ground_state": {"method": "r²SCAN", "program": "our DFT code", "energy_above_hull_meV_per_atom": 78, "magnetic_order": "none"}, "run_times": {"this_property": ["Our DFT code, r²SCAN single point with Bader charges (10 atoms, 675 k-points): 75 s on 4 vCPUs (Intel Xeon)."]}}